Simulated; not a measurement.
{"formula": "K4NpS5", "space_group": "I4/m", "property": "magnetic ground state among collinear orders", "method": {"name": "r²SCAN+rVV10", "program": "dft", "known_error": "On compounds of Ce, Yb and the actinides in our tests, it told rightly whether a magnet has a net moment or is an antiferromagnet in 29 of 41, and gave moments to 30 of 43 that have no magnetic order."}, "notes": ["The moments are spins alone, and a site's is that within a sphere whose radius is about 0.4 of its atom's shortest bond.", "A label such as S2 counts that element's sites, in the structure's order.", "The values with spin–orbit coupling rest on a further run, with no atom moved and the spins started along c. All the others leave it out. A small change in an actinide's spin doesn't show that the coupling matters little.", "A partly filled 5f shell has several states in r²SCAN, and a calculation can end in one that is up to 0.1 eV per atom above the lowest, with another gap and another ranking of the magnetic orders.", "The moments on neptunium are the spins alone, without the orbital moment, which opposes the spin and is usually as large or larger. The real moments on neptunium, and their order, may be quite different, or they may vanish.", "r²SCAN puts the filled 5f levels of neptunium too high and the empty ones too low, so the real gap may be much wider than r²SCAN's.", "With spin–orbit coupling a gap in r²SCAN+rVV10 is usually too narrow, so it needn't be nearer the real one than the gap without."], "caution": "Some of these results are doubtful; see the notes after them.", "structure": {"cell": {"a": 9.736, "c": 5.877}, "sites": [["K", "8h", 0.1956, 0.4057, 0], ["Np", "2a", 0, 0, 0], ["S", "2b", 0, 0, 0.5], ["S", "8h", 0.0817, 0.7571, 0]], "relaxed_in": "r²SCAN+rVV10", "starting_structure": "a calculated one, made by putting other elements into a structure from the Materials Project or the Crystallography Open Database and relaxing it with the learned potential PET-OMat"}, "values": {"magnetic_order": "antiferromagnetic", "kind_of_order_is_decided_in_this_method": true, "net_moment_μB_per_formula_unit": 0.0, "site_moments_μB": {"Np": [1.74, -1.74], "S2": [0.12, -0.12]}, "with_spin_orbit": {"sizes_of_spin_moments_μB": {"Np": 1.52}}, "without_it_on_the_same_k_points": {"sizes_of_spin_moments_μB": {"Np": 1.74}}, "list_of_orders": [{"order": "the ground state's order (spins opposed in all of the Np–Np pairs at 5.88 Å and half at 7.49 Å)", "energy_meV_per_magnetic_atom": -12.7}, {"order": "spins opposed in none of the Np–Np pairs at 5.88 Å and all at 7.49 Å", "energy_meV_per_magnetic_atom": -1.3}, {"order": "spins opposed in none of the Np–Np pairs at 5.88 Å and half at 7.49 Å", "energy_meV_per_magnetic_atom": -1.1}, {"order": "parallel spins", "energy_meV_per_magnetic_atom": 0}]}, "ground_state": {"method": "r²SCAN+rVV10", "program": "dft", "energy_above_hull_meV_per_atom": 121}, "notes_on_the_results": {"notes": ["By their coarse meshes of k-points, the list's energies can be several meV off.", "The crystal's relaxation moved far from the starting structure.", "Spins are opposed in all of the Np–Np pairs at 5.88 Å and in half at 7.49 Å. The spins form alternating (101) layers, 5.0 Å apart. The pairs that S bridges at over 140° are Np–S–Np at 5.88 Å (180°), all opposed.", "This is the lowest state found from five collinear starts. The list's distances and energies, per Np, are from rougher runs with fewer k-points, on the structure relaxed from parallel spins. With the full k-points, and relaxed only where that promised a gain, this state lies 12.7 meV per Np below parallel spins. Relaxing this order promised next to no gain, so its structure is the one to which the parallel start relaxed. The list leaves out the state without moments, which lies at +769."]}}